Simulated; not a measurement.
{"formula": "Ba2CaUO6", "space_group": "P2_1/c", "property": "spin–orbit splittings at the band edges", "method": {"name": "r²SCAN with spin–orbit coupling", "program": "dft", "known_error": "In our tests on 11 semiconductors with no atom heavier than tellurium, r²SCAN's split-off energies were typically 5% under the measured ones (in Carrier and Wei, arXiv:cond-mat/0403409), while its gaps are usually too narrow, and its spin splittings have had only one test against measurement (Sakano et al., arXiv:1205.3005)."}, "notes": ["The bands, and so the gap, were made self-consistent with spin–orbit coupling, with no atom moved.", "The crystal has an inversion, which with time reversal keeps every level twofold, so no band's spins are split.", "Coordinates of k are in the reciprocal axes of the conventional cell.", "The remaining notes are on the crystal's structure and ground state.", "Where empty 5f levels set the gap, that in r²SCAN can be far narrower than a hybrid functional's, and we haven't tested it against measurement.", "With spin–orbit coupling a gap in r²SCAN is usually too narrow, so it needn't be nearer the real one than the gap without."], "structure": {"cell": {"a": 6.17, "b": 6.131, "c": 10.623, "beta": 125.37}, "sites": [["Ba", "4e", 0.2552, 0.0179, 0.7496], ["Ca", "2a", 0, 0, 0], ["U", "2d", 0.5, 0, 0.5], ["O", "4e", 0.1937, 0.012, 0.2649], ["O", "4e", 0.2792, 0.7141, 0.0367], ["O", "4e", 0.3271, 0.2402, 0.0396]], "relaxed_in": "r²SCAN", "starting_structure": "a calculated one from the Materials Project"}, "values": {"r²SCAN_gap_without_the_coupling_eV": 2.45, "r²SCAN_gap_with_the_coupling_eV": 2.15, "valence_top_at": "zone-boundary point k = (0.5, 0.5, −0.5)", "conduction_bottom_at": "zone-boundary point k = (0.5, 0, 0)", "valence_spin_splitting_meV": 0, "valence_spin_splitting_coefficient_α_eV_Å": 0, "conduction_spin_splitting_meV": 0, "conduction_spin_splitting_coefficient_α_eV_Å": 0}, "ground_state": {"method": "r²SCAN", "program": "dft", "energy_above_hull_meV_per_atom": 0, "magnetic_order": "none"}, "notes_on_the_results": {"notes": ["Without the coupling, neither edge is a threefold level that lies clear of the other bands, so no split-off energy is given."]}, "run_times": {"this_property": ["r²SCAN+SOC single point with band energies (20 atoms, 36 k-points, with a search for the band edges over many further k-points): 9.6 min on 16 vCPUs (AMD EPYC)."]}}